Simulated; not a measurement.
{"material": "amorphous Ti₀.₈Sr₀.₂O₁.₈ on 4H-SiC", "family": "amorphous insulators on GaN and silicon carbide", "design": {"channel": "4H-SiC", "host": "Ti", "guest": "Sr", "share": 0.2, "nitrogen": 0}, "what": "one cell of amorphous Ti₀.₈Sr₀.₂O₁.₈", "formula": "Sr7Ti28O63", "method": "Quenched from the melt with the learned potential PET-MAD, which also gave the vibrations, and relaxed with its cell in r²SCAN (our DFT code). The gap with vibrations is from one snapshot, so its difference from the gap at rest is noisy. A gap is at Γ. It passes over one filled level for every 20 anions, and up to as many empty ones that are spread over fewer than ten atoms. The number of empty levels that are passed over is 0 in r²SCAN, 0 in HSE06, and in dielectric-dependent PBE0 0 at rest and 1 in the snapshot. So those four gaps may not all end on the same level. With no empty level passed over in each, and the same filled ones, the gaps would be 3.35, 4.53, 5.23 and 5.09 eV. Our DFT code is version 0.2.0, and VASP is version 6.6.1, in our patched build r10. PET-MAD gives forces in two ways, as the gradient of its energy and by a quicker direct prediction, which needn't agree with it. This cell was quenched with the gradient, and the glasses in the method's own check against measurements with the direct forces. The optical permittivity is from r²SCAN in VASP.", "check_against_measurements": {"summary": "Barriers for holes were compared with 18 photoemission values from three groups, mostly of simple oxides on GaN. A change of insulator within one group's values was 0.63 eV off, against 1.03 eV for predicting no change, but among the metal oxides alone it was hardly better than predicting no change. Barriers for electrons failed the same check (1.6 eV off, no better than no change), and oxynitrides, the interface's own dipole and the other properties are unchecked.", "properties": {"barrier for holes": {"bar": "missed, with an error in a change of 0.63 eV, where 0.5 was allowed and predicting no change gives 1.03", "least_change_taken_as_resolved": "0.65 eV"}}, "failed": {"barrier for electrons": "an error in a change of 1.63 eV, against a bar of 0.50 and 1.60 for predicting no change"}}, "known_limit": "Against 12 measured cases on GaN and SiC, ten of this method's conduction edges were within about 0.8 eV, as often high as low. MgO's was about 3 eV too low, and that of an oxide of Al and Ti 1.5 eV too high. So a change in the barrier for electrons between insulators was no better than predicting none.", "caveats": ["By our own rule, a cell is partly crystallised if its cations' strongest Bragg peak is over half a perfect crystal's. Glassy ones have 0.15 to 0.4 of it, and some lie between.", "The hybrid's gaps of these glasses can miss those of real films by about 2 eV either way. Silica's is 9.9 eV against a measured 8.9 (Afanas'ev and Stesmans, 2000), and MgO's barriers on GaN are 2.3 eV for holes and 0.1 for electrons, against a measured 1.2 and 2.8 (Supardan and colleagues, 2019)."], "quench_ps": 14.7, "partly_crystallised": false, "density_g_cm3": 3.473, "optical_permittivity_zz": 4.106, "gap_ev": {"r2scan": 3.345, "hse06": 4.525, "dielectric_dependent_pbe0": 5.231, "dielectric_dependent_pbe0_with_vibrations": 5.163}, "cations": {"Sr": {"anions_around": 6.714, "median_bond_angstrom": 2.564}, "Ti": {"anions_around": 5.25, "median_bond_angstrom": 1.906}}, "largest_force_left_ev_angstrom": 0.047, "structure_from_learned_potential": {"lattice_angstrom": [[11.243, 0.0, 0.0], [0.0, 11.243, 0.0], [0.0, 0.0, 11.243]], "sites_fractional": [["O", 0.522, 0.056, 0.8747], ["Ti", 0.3404, 0.7868, 0.1354], ["Sr", 0.0459, 0.4502, 0.9005], ["O", 0.3228, 0.6271, 0.1982], ["Ti", 0.0917, 0.521, 0.601], ["Ti", 0.9648, 0.0021, 0.1387], ["O", 0.5239, 0.2983, 0.2635], ["O", 0.5294, 0.5165, 0.5033], ["Ti", 0.2148, 0.0605, 0.5841], ["O", 0.4363, 0.9409, 0.4684], ["O", 0.8597, 0.7932, 0.7533], ["O", 0.5352, 0.0735, 0.3123], ["O", 0.7572, 0.625, 0.5906], ["O", 0.2747, 0.3217, 0.2226], ["Ti", 0.8676, 0.7354, 0.5895], ["Ti", 0.743, 0.2061, 0.7704], ["O", 0.4571, 0.4391, 0.112], ["O", 0.8461, 0.496, 0.8189], ["O", 0.8748, 0.2202, 0.6741], ["Sr", 0.9023, 0.7699, 0.9741], ["O", 0.714, 0.8899, 0.9247], ["Ti", 0.4902, 0.3606, 0.8564], ["O", 0.802, 0.0412, 0.0934], ["O", 0.7246, 0.1918, 0.2984], ["O", 0.2664, 0.0772, 0.9467], ["O", 0.3989, 0.3783, 0.7002], ["O", 0.3522, 0.1181, 0.1718], ["O", 0.7534, 0.2061, 0.9288], ["O", 0.6402, 0.7054, 0.7705], ["Ti", 0.1925, 0.1817, 0.2631], ["O", 0.8709, 0.7431, 0.4129], ["Ti", 0.5774, 0.2105, 0.4114], ["O", 0.0043, 0.9788, 0.9752], ["Ti", 0.4155, 0.0589, 0.0048], ["O", 0.0955, 0.0974, 0.1642], ["O", 0.1769, 0.5597, 0.7597], ["O", 0.1278, 0.0697, 0.7429], ["Ti", 0.0362, 0.2221, 0.7029], ["Sr", 0.7059, 0.3628, 0.1248], ["O", 0.1958, 0.7675, 0.0735], ["O", 0.4384, 0.257, 0.9769], ["Ti", 0.3863, 0.0055, 0.3341], ["Ti", 0.5443, 0.3794, 0.5904], ["O", 0.0461, 0.2266, 0.8811], ["Ti", 0.6115, 0.913, 0.5059], ["Ti", 0.5176, 0.071, 0.6993], ["O", 0.6263, 0.4143, 0.9221], ["Ti", 0.7108, 0.8604, 0.7603], ["O", 0.6438, 0.5573, 0.2177], ["O", 0.7385, 0.7858, 0.1767], ["Ti", 0.5748, 0.6435, 0.6249], ["Ti", 0.6944, 0.0513, 0.2343], ["O", 0.0719, 0.2673, 0.3298], ["O", 0.6052, 0.4863, 0.7108], ["O", 0.5829, 0.2491, 0.7337], ["O", 0.7203, 0.0495, 0.7702], ["Ti", 0.7056, 0.5454, 0.8408], ["Ti", 0.8381, 0.8428, 0.2954], ["O", 0.2589, 0.0993, 0.394], ["Ti", 0.1385, 0.6151, 0.1279], ["O", 0.6885, 0.9219, 0.3527], ["O", 0.0716, 0.3759, 0.6895], ["Ti", 0.378, 0.5511, 0.0454], ["O", 0.7568, 0.8789, 0.5824], ["Sr", 0.363, 0.4705, 0.3561], ["O", 0.878, 0.0123, 0.2963], ["Ti", 0.113, 0.0808, 0.9039], ["Sr", 0.3184, 0.763, 0.502], ["O", 0.9858, 0.4549, 0.4805], ["Sr", 0.8902, 0.1855, 0.4461], ["Ti", 0.4145, 0.2762, 0.1504], ["Ti", 0.0166, 0.4249, 0.3258], ["O", 0.1158, 0.542, 0.2764], ["O", 0.589, 0.08, 0.0912], ["O", 0.5629, 0.7504, 0.5024], ["O", 0.8739, 0.4139, 0.2621], ["Ti", 0.6876, 0.0486, 0.9602], ["O", 0.003, 0.6001, 0.0531], ["O", 0.0841, 0.1663, 0.5552], ["Ti", 0.639, 0.6721, 0.114], ["O", 0.2175, 0.5085, 0.031], ["O", 0.7267, 0.622, 0.9892], ["O", 0.6038, 0.0897, 0.5401], ["O", 0.5557, 0.9129, 0.6798], ["Sr", 0.7475, 0.5246, 0.4037], ["O", 0.0155, 0.6632, 0.6031], ["O", 0.4012, 0.5058, 0.8791], ["O", 0.4116, 0.9101, 0.051], ["O", 0.3294, 0.8623, 0.2796], ["O", 0.2436, 0.5326, 0.5434], ["O", 0.676, 0.3192, 0.4998], ["O", 0.1877, 0.9165, 0.5568], ["Ti", 0.3263, 0.5294, 0.7193], ["O", 0.4531, 0.2841, 0.4836], ["O", 0.4133, 0.6578, 0.6727], ["O", 0.3664, 0.0875, 0.6611], ["O", 0.4783, 0.6912, 0.0574], ["O", 0.9669, 0.8471, 0.1801]]}, "structure_after_r2scan": {"lattice_angstrom": [[11.065, -0.001, -0.034], [-0.001, 11.622, 0.237], [-0.034, 0.237, 11.016]], "sites_fractional": [["O", 0.5233, 0.0572, 0.8768], ["Ti", 0.34, 0.7872, 0.1403], ["Sr", 0.0483, 0.4503, 0.9064], ["O", 0.326, 0.6332, 0.2009], ["Ti", 0.0902, 0.5213, 0.5981], ["Ti", 0.9651, 0.0024, 0.1431], ["O", 0.5221, 0.2915, 0.2577], ["O", 0.5379, 0.5184, 0.4962], ["Ti", 0.2096, 0.0624, 0.5924], ["O", 0.428, 0.9384, 0.4736], ["O", 0.8578, 0.7827, 0.7589], ["O", 0.5314, 0.0746, 0.3191], ["O", 0.7582, 0.6266, 0.5933], ["O", 0.2653, 0.3189, 0.2167], ["Ti", 0.8694, 0.7352, 0.5964], ["Ti", 0.7453, 0.2042, 0.7711], ["O", 0.4484, 0.442, 0.1142], ["O", 0.8518, 0.494, 0.8161], ["O", 0.8803, 0.2239, 0.6752], ["Sr", 0.9039, 0.7764, 0.9826], ["O", 0.709, 0.8871, 0.9224], ["Ti", 0.4964, 0.3642, 0.8506], ["O", 0.7964, 0.0212, 0.0979], ["O", 0.7259, 0.189, 0.3003], ["O", 0.2697, 0.0745, 0.949], ["O", 0.3987, 0.3804, 0.6974], ["O", 0.351, 0.1224, 0.1716], ["O", 0.7572, 0.1952, 0.9328], ["O", 0.6328, 0.7005, 0.7668], ["Ti", 0.1859, 0.1823, 0.2598], ["O", 0.8729, 0.7475, 0.4163], ["Ti", 0.5774, 0.2108, 0.4108], ["O", 0.9974, 0.9829, 0.9756], ["Ti", 0.4189, 0.0575, 0.0136], ["O", 0.0951, 0.1044, 0.1498], ["O", 0.1775, 0.558, 0.7579], ["O", 0.1242, 0.0739, 0.7512], ["Ti", 0.043, 0.2294, 0.7074], ["Sr", 0.7024, 0.3647, 0.1317], ["O", 0.1947, 0.7717, 0.0729], ["O", 0.4402, 0.2614, 0.9733], ["Ti", 0.3801, 0.0043, 0.3328], ["Ti", 0.5495, 0.3787, 0.5844], ["O", 0.0521, 0.2312, 0.8873], ["Ti", 0.604, 0.9115, 0.5055], ["Ti", 0.5209, 0.0715, 0.6983], ["O", 0.6348, 0.4112, 0.9238], ["Ti", 0.7016, 0.848, 0.761], ["O", 0.64, 0.5517, 0.2207], ["O", 0.7479, 0.7706, 0.1784], ["Ti", 0.5733, 0.6387, 0.615], ["Ti", 0.6915, 0.0527, 0.2371], ["O", 0.0605, 0.2601, 0.3262], ["O", 0.6039, 0.4836, 0.7108], ["O", 0.5847, 0.2516, 0.7315], ["O", 0.7206, 0.054, 0.7673], ["Ti", 0.7098, 0.5422, 0.8386], ["Ti", 0.8371, 0.8443, 0.2956], ["O", 0.253, 0.0952, 0.3916], ["Ti", 0.1422, 0.6187, 0.1273], ["O", 0.6837, 0.9188, 0.3464], ["O", 0.0759, 0.3793, 0.6915], ["Ti", 0.3843, 0.5586, 0.0366], ["O", 0.7527, 0.8758, 0.5848], ["Sr", 0.3659, 0.4707, 0.3463], ["O", 0.8812, 0.0112, 0.3021], ["Ti", 0.1114, 0.0859, 0.9152], ["Sr", 0.2945, 0.7694, 0.505], ["O", 0.9839, 0.4575, 0.4766], ["Sr", 0.891, 0.169, 0.4529], ["Ti", 0.4083, 0.2781, 0.1431], ["Ti", 0.0192, 0.418, 0.3235], ["O", 0.1248, 0.5296, 0.2732], ["O", 0.5892, 0.0819, 0.0929], ["O", 0.5612, 0.7553, 0.4993], ["O", 0.8773, 0.422, 0.2529], ["Ti", 0.6874, 0.0431, 0.9574], ["O", 0.0039, 0.6042, 0.0529], ["O", 0.0918, 0.1775, 0.5577], ["Ti", 0.6432, 0.6665, 0.1142], ["O", 0.2217, 0.5232, 0.0259], ["O", 0.7289, 0.6167, 0.9881], ["O", 0.6045, 0.0902, 0.54], ["O", 0.5525, 0.9155, 0.6833], ["Sr", 0.7634, 0.5308, 0.4035], ["O", 0.0195, 0.6631, 0.5981], ["O", 0.408, 0.5055, 0.8749], ["O", 0.4205, 0.9123, 0.0633], ["O", 0.3202, 0.8636, 0.2835], ["O", 0.2427, 0.5318, 0.5383], ["O", 0.6791, 0.3185, 0.4964], ["O", 0.1722, 0.925, 0.5639], ["Ti", 0.3266, 0.527, 0.712], ["O", 0.4543, 0.2895, 0.4825], ["O", 0.4106, 0.6548, 0.6632], ["O", 0.3666, 0.0887, 0.66], ["O", 0.4817, 0.6937, 0.0548], ["O", 0.9741, 0.8519, 0.1877]]}, "run_times": ["r²SCAN and HSE06 on the channel's crystal in our DFT code (8 atoms): 8 s on 16 vCPUs (Intel Xeon).", "melt and quench of the insulator on the channel with PET-MAD, 10 runs (278 atoms): 1,322 to 4,256 s each on 16 vCPUs (AMD EPYC).", "r²SCAN relaxation of the stack in our DFT code, 10 runs (374 atoms): 235 to 494 s each on 16 vCPUs (Intel Xeon).", "melt, quench and vibrations of the glass with PET-MAD, on its energy's gradient, 6 runs (98 atoms): 3,254 to 5,744 s each on 4 vCPUs (AMD EPYC).", "r²SCAN relaxation of the glass in our DFT code, 6 runs (98 atoms): 133 to 632 s each on 16 vCPUs (AMD EPYC, Intel Xeon).", "levels of the glass in our DFT code, once with HSE06 and twice with dielectric-dependent PBE0, 6 runs (98 atoms): 265 to 808 s each on 16 vCPUs (AMD EPYC, Intel Xeon)."]}